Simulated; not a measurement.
{"property": "core-level binding energies and their shifts (XPS)", "surface": "bare cubic TaN(100), distorted", "species": "CF3 (trifluoromethyl radical), after a reaction on the surface. It is split into CF2 (bonded to the surface's Ta) and F (bonded to the surface's Ta). Within the adsorbate 1 C–F bond opened.", "structure_from": "r²SCAN+rVV10 in our DFT code relaxed it, after a search with a learned potential. That search was for the whole adsorbate and met this product on the way, so other products may lie lower, and the barrier to it wasn't calculated. In that functional it lies at -4.24 eV from the clean slab and the free adsorbate.", "series": ["Core levels of the products of the adsorption of CFx on bare cubic TaN(100), distorted, changing the number of F"], "slab": "The slab was cut from the bulk crystal, with 3 atomic layers. The lowest is held at the bulk's places. The best arrangements from annealing with the learned potential PET-MAD-S were at most 0.01 eV lower in DFT. Here its cell has 48 Ta, 48 N, C and 3 F in all, on 1.54 nm², which makes 0.65 of the added species per nm². Real cubic TaN has vacancies. This perfect, thin slab distorts, which lifts one top N in four and lowers the energy by about 0.17 eV for each top Ta. That pattern is this cell's, not a measured one, and an adsorbate can change it. The clean face is metastable, as a rearranged form of a slab of 64 atoms lies about 0.9 eV lower in r²SCAN+rVV10.", "definition": "A binding energy is the energy that takes one electron out of that atom's core shell, with the other electrons relaxed and the nuclei held, as in the main line of an X-ray photoelectron spectrum (XPS). It counts from the Fermi level. For a shift from a gas, the clean face's work function is added. A shift is this line less the other, so that a positive one is a higher binding energy. Its initial-state part is the change in the depth of the shell's Kohn–Sham level without a hole, and its final-state part is the rest, which is negative where the hole is better screened. Satellites, multiplets and vibrations are left out.", "method": "Plane-wave PAW DFT in VASP 6.6.1, in r²SCAN, RPBE and PBEsol, all on that one structure, with a cutoff of 450 eV, real-space projectors, Gaussian smearing of 0.15 eV, a Γ-centred 3×3 mesh, and the Coulomb kernel cut off across the vacuum. The PAW files are Ta_pv, N_GW, C and F. Each energy is the difference of two self-consistent total energies, with and without the hole (ΔSCF). The hole is spherical and has no spin, and the rest of the core is frozen. The runs have no spin. The electron goes to the Fermi level. Our own classical correction, for a charge and its mirror image with the calculated dipole, takes out the repulsion of the hole's periodic images. Charges are Bader's, from critic2, and count the hole's own. They're only a rough guide to a shift, since a hole makes its atom's basin swell, and the border between two atoms of one element moves easily. So a species' gain of Bader electrons overstates what the hole draws from the slab, most of all where its atom is bonded to the surface. A bond here is a distance within about 0.4 Å of the sum of two covalent radii.", "scale": "The calculation gives only differences, so each functional is made to match one measured line of each element, which no shift depends on: F 1s at 694.31 eV in HF gas (as given by Beach, 1985); C 1s at 290.84 eV in CH4 gas (as given by Wang and Chong, 2025); Ta 4f7/2 at 21.6 eV from the Fermi level in tantalum (as given by the X-Ray Data Booklet); N 1s at 405.52 eV in NH3 gas (as given by Jana and Herbert, 2023).", "known_errors": "Our lab check was on faces of metals, clean and with atoms or small molecules. r²SCAN missed 19 measured shifts of the substrate's own top atoms by 0.07 eV on average, or 20% of their mean size (RPBE by 0.06 eV and PBEsol by 0.06 eV), and by 0.1 at most, and had the right sign in 15 of the 15 of 0.2 eV or more. It missed 34 binding energies by 0.20 eV on average, or 0.05% (RPBE by 0.26 eV and PBEsol by 0.27 eV), and by 0.7 at most. In a change of those from one species or surface to another it missed by 0.29 eV, or 23% of the changes' mean size. That met our own marks. It had no case like this one, with such a species on this sort of substrate, so these values' errors may be larger. The scale of Ta is set in a metallic crystal, and carries over to other materials less well. On such scales r²SCAN's binding energies of gases were off from measurements by -0.1 to +0.1 eV for Sn, -1.2 to -0.3 eV for Ti, -1.1 to -0.3 eV for Cr, +0.3 to +0.4 eV for Fe and +0.2 to +0.9 eV for Co (at most 0.3%), and no other element was tested. A distance between such a line and another element's has that error too, and shifts between like compounds should be surer. On the molecules by which we chose the PAW files, r²SCAN's shifts differed on average from those of all-electron PySCF, whose whole core relaxes, by 0.03 eV for F (3%; 8 molecules; 0.01 eV in the final-state part alone), 0.05 eV for C (1%; 10 molecules; 0.03 eV in the final-state part alone), 0.19 eV for Ta (6%; 3 molecules; 0.07 eV in the final-state part alone) and 0.04 eV for N (1%; 8 molecules; 0.02 eV in the final-state part alone). In tests on Al, Cu or Ru, a line moved by 0.02 eV on average and 0.07 at most with the holes twice as far apart, at the same coverage (6 holes, in PBEsol); by 0.01 eV on average and 0.02 at most with a finer k-mesh (6 holes, in PBEsol); by 0.04 eV on average and 0.14 at most with a cutoff of 600 eV and exact projectors (6 holes, in r²SCAN). At the top of a tall species the holes' distance moved one by 0.11 eV. No thicker slab of a metal was tested. No shift of a surface species from a free molecule was checked against measurements, and such a one also has the error of the face's vacuum level. The lines are for this coverage, and include the field of the species in the other cells. In three PBEsol tests outside metals, a quarter of the coverage moved a line by 0.14 to 0.37 eV, or 14 to 27% of the species' change to the vacuum level. A line also depends on its structure: bonds 0.02 Å shorter moved one molecule's Hf 4f by 0.22 eV.", "substrate": {"about": "Its own lines are of a hole in a supercell of 128 atoms of the bulk crystal, at the slab's calculated lattice. The scales' crystals have lattices of their own, so even a pure metal's line can differ a little from the one that sets its scale.", "doubt": "Ta's levels in the clean slab's middle lie 0.8 eV higher than the bulk's, from the Fermi level in r²SCAN. So the slab is probably too thin, or too distorted, and its lines and shifts may be off by as much.", "binding_energy_eV": {"Ta 4f7/2": {"r²SCAN": 24.02, "RPBE": 23.92, "PBEsol": 23.89}, "N 1s": {"r²SCAN": 398.42, "RPBE": 398.45, "PBEsol": 398.64}}, "clean_face's_work_function_eV": {"r²SCAN": 3.28, "RPBE": 3.18, "PBEsol": 3.49}, "work_function_with_the_species_in_r²SCAN_eV": 4.19}, "lines": [{"line": "F 1s", "atom": "F1", "which_is": "F, bonded to Ta of the surface", "atoms_like_it_with_itself": 1, "bond_lengths_ang": {"surface Ta": [1.91]}, "height_over_the_clean_face's_outermost_heavy_atom_ang": 1.4, "binding_energy_eV": {"r²SCAN": 684.26, "RPBE": 684.22, "PBEsol": 684.23}, "shifts": [{"from": "free HF's F bonded to H", "eV": {"r²SCAN": -6.77, "RPBE": -6.91, "PBEsol": -6.59}, "initial-state_part_in_r²SCAN_eV": -1.78, "final-state_part_in_r²SCAN_eV": -4.99}], "in_r²SCAN": {"bader_charge_without_and_with_the_hole_e": [-0.69, 0.0], "species'_gain_of_bader_electrons_with_the_hole": 0.33, "correction_for_the_hole's_images_already_included_eV": -0.01}}, {"line": "C 1s", "atom": "C2", "which_is": "C in CF2, bonded to 2 F, and to 2 Ta of the surface", "atoms_like_it_with_itself": 1, "bond_lengths_ang": {"F": [1.38, 1.39], "surface Ta": [2.25, 2.25]}, "height_over_the_clean_face's_outermost_heavy_atom_ang": 1.4, "binding_energy_eV": {"r²SCAN": 285.94, "RPBE": 285.9, "PBEsol": 286.08}, "shifts": [{"from": "free CH4's C bonded to 4 H", "eV": {"r²SCAN": -1.62, "RPBE": -1.76, "PBEsol": -1.27}, "initial-state_part_in_r²SCAN_eV": 2.75, "final-state_part_in_r²SCAN_eV": -4.37}], "in_r²SCAN": {"bader_charge_without_and_with_the_hole_e": [0.49, 0.04], "species'_gain_of_bader_electrons_with_the_hole": 0.85, "correction_for_the_hole's_images_already_included_eV": -0.01}}, {"line": "F 1s", "atom": "F3", "which_is": "F in CF2, bonded to C", "atoms_like_it_with_itself": 2, "bond_lengths_ang": {"C": [1.38]}, "height_over_the_clean_face's_outermost_heavy_atom_ang": 2.3, "binding_energy_eV": {"r²SCAN": 685.42, "RPBE": 685.4, "PBEsol": 685.42}, "shifts": [{"from": "free HF's F bonded to H", "eV": {"r²SCAN": -5.61, "RPBE": -5.73, "PBEsol": -5.4}, "initial-state_part_in_r²SCAN_eV": -1.1, "final-state_part_in_r²SCAN_eV": -4.51}], "in_r²SCAN": {"bader_charge_without_and_with_the_hole_e": [-0.69, 0.01], "species'_gain_of_bader_electrons_with_the_hole": 0.6, "correction_for_the_hole's_images_already_included_eV": -0.04}}, {"line": "Ta 4f7/2", "atom": "Ta4", "which_is": "surface Ta bonded to 5 N, and to F of the species", "atoms_like_it_with_itself": 1, "bond_lengths_ang": {"N": [2.16, 2.24, 2.28, 2.28, 2.29], "species F": [1.91]}, "height_over_the_clean_face's_outermost_heavy_atom_ang": -0.5, "binding_energy_eV": {"r²SCAN": 24.35, "RPBE": 24.16, "PBEsol": 24.11}, "shifts": [{"from": "the substrate's own line", "eV": {"r²SCAN": 0.32, "RPBE": 0.24, "PBEsol": 0.22}, "initial-state_part_in_r²SCAN_eV": 0.19, "final-state_part_in_r²SCAN_eV": 0.13}], "in_r²SCAN": {"bader_charge_without_and_with_the_hole_e": [2.17, 1.67], "correction_for_the_hole's_images_already_included_eV": 0.0}}, {"line": "Ta 4f7/2", "atom": "Ta5", "which_is": "surface Ta bonded to 5 N, and to C of the species", "atoms_like_it_with_itself": 2, "bond_lengths_ang": {"N": [2.21, 2.21, 2.24, 2.37, 2.44], "species C": [2.25]}, "height_over_the_clean_face's_outermost_heavy_atom_ang": -0.4, "binding_energy_eV": {"r²SCAN": 23.54, "RPBE": 23.38, "PBEsol": 23.35}, "shifts": [{"from": "the substrate's own line", "eV": {"r²SCAN": -0.48, "RPBE": -0.53, "PBEsol": -0.54}, "initial-state_part_in_r²SCAN_eV": -0.61, "final-state_part_in_r²SCAN_eV": 0.13}], "in_r²SCAN": {"bader_charge_without_and_with_the_hole_e": [1.82, 1.31], "correction_for_the_hole's_images_already_included_eV": 0.0}}], "agreement_of_the_functionals": {"shifts_whose_sign_they_agree_on": 5, "shifts_whose_sign_they_disagree_on": 0, "their_mean_span": "0.26 eV, or 9% of the shifts' mean size"}, "clean_face's_top_atoms'_binding_energies_in_r²SCAN_eV": ["Ta bonded to 5 N, 0.7 Å deep: 23.85"], "structure": {"about": "In Å, with z along the outward normal. The atoms with lines are numbered, and the rest of the species and the slab's nearest atoms follow.", "cell_ang": [[12.409, 0.0, 0.0], [0.0, 12.409, 0.0], [0.0, 0.0, 18.0]], "atoms": ["F1 0.00 0.00 0.00", "C2 3.28 4.64 -0.03", "F3 2.27 4.64 0.92", "Ta4 0.15 -0.09 -1.90", "Ta5 3.11 6.00 -1.82", "F 4.45 4.66 0.72", "N 1.61 -1.66 -1.62", "N 1.40 4.61 -1.72", "N 1.69 7.69 -1.71", "N 4.86 4.62 -2.05", "N -1.51 -1.59 -1.99", "Ta 3.13 3.28 -1.81", "N 0.06 -0.23 -4.18", "N 1.73 1.56 -1.78", "N -1.48 1.51 -1.94", "N 4.74 7.72 -1.91", "N 3.15 6.32 -4.23", "Ta 1.81 4.62 -3.95", "Ta 3.06 -0.12 -2.07", "Ta 0.12 6.21 -2.09", "Ta 1.49 1.53 -4.10", "Ta 1.74 -1.56 -4.05", "Ta 0.14 2.97 -2.11", "Ta 0.16 -3.16 -2.11", "Ta -1.24 1.52 -4.17", "Ta 4.60 4.65 -4.20", "Ta -1.68 -1.58 -4.15", "Ta 1.49 7.71 -4.06", "Ta 6.40 6.28 -2.08", "Ta -3.15 0.05 -2.09"]}, "run_times": ["the ground state of a slab in VASP, in PBEsol and then RPBE and then r²SCAN (100 atoms): 1,930 s on 16 vCPUs (AMD EPYC).", "a core hole of a slab in VASP, in PBEsol and then RPBE and then r²SCAN, 5 runs (100 atoms): 1,643 to 2,957 s each on 16 vCPUs (AMD EPYC, Intel Xeon)."]}